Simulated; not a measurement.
{"formula": "Li2PdP2O7", "space_group": "Imma", "property": "electric field gradients and quadrupole couplings", "method": {"name": "r²SCAN", "program": "dft", "known_error": "In our tests on 74 crystals, 83 quadrupole couplings of various elements lay typically 10% from the measured ones, and within 25% four times in five, though small ones can be far off."}, "notes": ["The gradients are for atoms at rest. Vzz is the tensor's principal value of largest size. A coupling is the size of eQVzz/h, for the isotope's tabulated quadrupole moment Q (Stone, IAEA, INDC(NDS)-0833, 2021). A site's number counts its element's sites in the structure's order.", "The remaining notes are on the crystal's structure and ground state.", "A real form can lie above another if it is made at high pressure or temperature. DFT can also misrank two forms, as r²SCAN puts rutile above anatase, and hcp Co above bcc.", "In our tests on compounds of Rh, Ir, Pd, Pt or Au with oxygen or a halogen, the gap in r²SCAN was typically 30 to 50% narrower than HSE06's, which may itself be too wide."], "caution": "Some of these results are doubtful; see the notes after them.", "structure": {"cell": {"a": 6.39, "b": 13.036, "c": 7.176}, "sites": [["Li", "8g", 0.25, 0.0212, 0.25], ["Pd", "4c", 0.25, 0.25, 0.25], ["P", "8h", 0, 0.1399, 0.5549], ["O", "4e", 0, 0.25, 0.6555], ["O", "8h", 0, 0.0585, 0.7019], ["O", "16j", 0.2003, 0.1352, 0.4352]], "relaxed_in": "r²SCAN", "starting_structure": "a measured one from the Crystallography Open Database"}, "values": {"sites": {"Li": {"Vzz_1e21_V_per_m2": 0.181, "asymmetry": 0.39, "Vzz_axis": "at 75° to its shortest bond (to O)", "isotope": "7Li", "quadrupole_coupling_size_MHz": 0.175, "highest_NQR_line_MHz": 0.09}, "Pd": {"Vzz_1e21_V_per_m2": null}, "P": {"Vzz_1e21_V_per_m2": 4.82, "asymmetry": 0.66}, "O1": {"Vzz_1e21_V_per_m2": 12.9, "asymmetry": 0.6, "isotope": "17O", "quadrupole_coupling_size_MHz": 8.01, "highest_NQR_line_MHz": 2.26}, "O2": {"Vzz_1e21_V_per_m2": 8.51, "asymmetry": 0.09, "isotope": "17O", "quadrupole_coupling_size_MHz": 5.27, "highest_NQR_line_MHz": 1.58}, "O3": {"Vzz_1e21_V_per_m2": 9.53, "asymmetry": 0.97, "isotope": "17O", "quadrupole_coupling_size_MHz": 5.9, "highest_NQR_line_MHz": 1.57}}}, "ground_state": {"method": "r²SCAN", "program": "dft", "energy_above_hull_meV_per_atom": 7, "magnetic_order": "none"}, "notes_on_the_results": {"notes": ["In 10²¹ V/m², Vzz comes out as −23.2 (asymmetry 0.10) at Pd. That isn't given as a value, since it's what is left of large parts that cancel, on which our codes have disagreed.", "Where the asymmetry is near 1, Vzz's sign and axis say little.", "The remaining notes are on the crystal's structure and ground state.", "The crystal's relaxation moved far from the starting structure.", "Its volume ends 9% larger and its cell's c ends 23% longer than in the measured structure from which it began, which is beyond the usual error.", "The crystal lies 7 meV per atom above another structure of this formula, one built by analogy with a form of Na₂PdP₂O₇, in space group Imma too but with its atoms arranged differently."]}, "run_times": {"this_property": ["r²SCAN single point with electric field gradients (24 atoms, 128 k-points): 22 s on 4 vCPUs (AMD EPYC)."]}}